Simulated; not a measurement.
{"material": "amorphous SiO₂ on InGaAs₂", "family": "amorphous insulators on silicon, germanium and other cubic channels", "design": {"channel": "InGaAs2", "host": "Si", "guest": null, "share": 0.4, "nitrogen": 0}, "what": "one periodic stack of amorphous SiO₂ and InGaAs₂(001), with two interfaces", "formula": "Ga24In24As40O118Si53", "method": "A stack is periodic, with two abrupt interfaces on InGaAs₂(001), and has no native oxide, interlayer, hydrogen or fixed charge. Both of the channel's faces end in Ga and In. The insulator has just enough extra anions to take the electrons of the faces' cut bonds. The channel is an unstrained, ordered cell of eight atoms, and not a random alloy. The insulator was melted and quenched between the faces by the learned potential PET-MAD, with every mass set to 25 u, under restraints that keep the channel whole, its back bonds free of anions, the anions apart and the film unpolarised. Then r²SCAN relaxed it for up to about eight steps at one k-point, with the channel's inner planes held, and lined up the two sides by the potentials at their atoms. The insulator's edges are medians over 6 cells of the glass alone, which PET-MAD quenched and r²SCAN relaxed. They are from PBE0 with 1/ε∞ of exact exchange, in one snapshot of PET-MAD's zero-point and 300 K vibrations. The channel's edges are HSE06's at r²SCAN's lattice, with the valence edge raised as spin–orbit coupling raises r²SCAN's. The code is our DFT code, but for the channel's lattice and spin–orbit shift and the glass's ε∞, which are VASP's.", "check_against_measurements": {"summary": "This method failed its check, against internal photoemission from one group on 12 channels and photoemission from seven groups on silicon. Between channels, a change in the insulator's conduction edge over the channel's valence edge was 0.68 eV off (root mean square), where 0.5 was allowed and predicting no change gives 0.70. A change of insulator was 0.69 eV off for electrons, against 0.64, and 0.87 for holes, against 0.92. Without silica, both were about twice as far off as predicting no change. Against internal photoemission, the conduction edges of insulators other than silica lay 0.5 eV too low on silicon, on average, and 0.5 eV too high on germanium. Barriers for holes were 0.7 eV too high on average, and Al₂O₃'s and HfO₂'s on silicon 0.9 to 2.3 eV too high. Nine of the alloy channels weren't compared, SiGe among them. The channel's gap, which the barrier for electrons subtracts, is unchecked, as are the density, the permittivity and the bonds.", "properties": {}}, "caveats": ["The potential feels no long-range field, and it sets where the ions near the interface end up, and so the interface's dipole. Melting eight pairs again in r²SCAN moved their mean barriers by up to 0.7 eV, and the standard errors leave that out.", "A stack has a gap if r²SCAN gives it over 0.3 eV at its one k-point. The others are averaged in, and the mean is unsound if they are the majority.", "By our own rule, a cell is partly crystallised if its cations' strongest Bragg peak is over half a perfect crystal's. Glassy ones have 0.15 to 0.4 of it, and some lie between.", "The hybrid's gaps of these glasses can miss those of real films by about 2 eV either way. Silica's is 9.9 eV against a measured 8.9 (Afanas'ev and Stesmans, 2000)."], "this_stack": {"electron_barrier_ev": 4.923, "hole_barrier_ev": 4.386, "r2scan_gap_at_one_k_point_ev": 1.131}, "mean_of_all_stacks": {"electron_barrier_ev": 4.735, "hole_barrier_ev": 4.574, "percent_with_a_gap": 90.0}, "partly_crystallised": false, "strongest_bragg_peak_of_the_cations": 0.184, "mean_atom_of_the_channel_faces": {"bonds_to_insulator_anions": 1.938, "bonds_to_insulator_cations": 0.125, "bonds_along_the_face": 0.0, "share_with_under_four_bonds": 0.312}, "largest_force_left_ev_angstrom": 0.155, "quench_ps": 13.8, "structure_from_learned_potential": {"lattice_angstrom": [[11.782, 0.0, 0.0], [0.0, 11.782, 0.0], [0.0, 0.0, 33.727]], "sites_fractional": [["Ga", 0.0153, 0.9808, 0.4513], ["In", 0.307, 0.2838, 0.4317], ["Ga", 0.9906, 0.5058, 0.4215], ["In", 0.3052, 0.778, 0.4297], ["Ga", 0.5096, 0.0099, 0.4471], ["In", 0.7245, 0.2222, 0.4391], ["Ga", 0.5416, 0.489, 0.4278], ["In", 0.7276, 0.7216, 0.4312], ["As", 0.1273, 0.3779, 0.3937], ["As", 0.3971, 0.1262, 0.39], ["As", 0.1205, 0.8681, 0.3968], ["As", 0.4101, 0.6217, 0.3899], ["As", 0.6348, 0.3577, 0.3847], ["As", 0.898, 0.1187, 0.4033], ["As", 0.6092, 0.8785, 0.3955], ["As", 0.8871, 0.6436, 0.3843], ["Ga", 0.9992, 0.2453, 0.3523], ["In", 0.248, 0.0055, 0.3514], ["Ga", 0.0133, 0.7633, 0.3462], ["In", 0.2566, 0.5072, 0.3486], ["Ga", 0.5001, 0.2494, 0.346], ["In", 0.7587, 0.0039, 0.3534], ["Ga", 0.5082, 0.7552, 0.3469], ["In", 0.7531, 0.5026, 0.3459], ["As", 0.1151, 0.125, 0.3057], ["As", 0.385, 0.375, 0.3057], ["As", 0.1151, 0.625, 0.3057], ["As", 0.385, 0.875, 0.3057], ["As", 0.6151, 0.125, 0.3057], ["As", 0.885, 0.375, 0.3057], ["As", 0.6151, 0.625, 0.3057], ["As", 0.885, 0.875, 0.3057], ["Ga", 0.0, 0.0, 0.262], ["In", 0.25, 0.25, 0.262], ["Ga", 0.0, 0.5, 0.262], ["In", 0.25, 0.75, 0.262], ["Ga", 0.5, 0.0, 0.262], ["In", 0.75, 0.25, 0.262], ["Ga", 0.5, 0.5, 0.262], ["In", 0.75, 0.75, 0.262], ["As", 0.1151, 0.375, 0.2183], ["As", 0.385, 0.125, 0.2183], ["As", 0.1151, 0.875, 0.2183], ["As", 0.385, 0.625, 0.2183], ["As", 0.6151, 0.375, 0.2183], ["As", 0.885, 0.125, 0.2183], ["As", 0.6151, 0.875, 0.2183], ["As", 0.885, 0.625, 0.2183], ["Ga", 0.0, 0.25, 0.1747], ["In", 0.25, 0.0, 0.1747], ["Ga", 0.0, 0.75, 0.1747], ["In", 0.25, 0.5, 0.1747], ["Ga", 0.5, 0.25, 0.1747], ["In", 0.75, 0.0, 0.1747], ["Ga", 0.5, 0.75, 0.1747], ["In", 0.75, 0.5, 0.1747], ["As", 0.1151, 0.125, 0.131], ["As", 0.385, 0.375, 0.131], ["As", 0.1151, 0.625, 0.131], ["As", 0.385, 0.875, 0.131], ["As", 0.6151, 0.125, 0.131], ["As", 0.885, 0.375, 0.131], ["As", 0.6151, 0.625, 0.131], ["As", 0.885, 0.875, 0.131], ["Ga", 0.9944, 0.0058, 0.0907], ["In", 0.2594, 0.2427, 0.085], ["Ga", 0.0041, 0.4956, 0.0881], ["In", 0.2542, 0.7483, 0.0878], ["Ga", 0.505, 0.9932, 0.0854], ["In", 0.755, 0.2437, 0.0882], ["Ga", 0.4947, 0.5035, 0.0918], ["In", 0.7384, 0.7623, 0.0848], ["As", 0.1102, 0.3664, 0.041], ["As", 0.388, 0.1145, 0.0387], ["As", 0.1173, 0.8871, 0.0476], ["As", 0.3891, 0.6212, 0.0447], ["As", 0.619, 0.3916, 0.0522], ["As", 0.8689, 0.0977, 0.0447], ["As", 0.624, 0.8944, 0.0373], ["As", 0.8928, 0.6301, 0.0471], ["Ga", 0.9564, 0.2508, 0.0087], ["In", 0.1895, 0.0272, 0.9949], ["Ga", 0.9704, 0.7909, 0.0109], ["In", 0.2354, 0.5156, 0.0055], ["Ga", 0.5434, 0.2358, 0.0153], ["In", 0.8396, 0.0076, 0.9624], ["Ga", 0.4849, 0.7723, 0.0055], ["In", 0.7524, 0.5134, 0.0074], ["O", 0.1998, 0.1347, 0.8842], ["O", 0.2851, 0.9418, 0.7551], ["Si", 0.4796, 0.3763, 0.5084], ["O", 0.8507, 0.8532, 0.9892], ["O", 0.6726, 0.5292, 0.9559], ["O", 0.9524, 0.0056, 0.7155], ["Si", 0.6317, 0.2365, 0.5549], ["O", 0.9826, 0.5962, 0.5519], ["Si", 0.6829, 0.9284, 0.6477], ["O", 0.1255, 0.6079, 0.8059], ["O", 0.3971, 0.5386, 0.7293], ["O", 0.943, 0.9253, 0.566], ["Si", 0.5654, 0.4042, 0.6168], ["O", 0.8528, 0.7567, 0.5206], ["O", 0.5874, 0.0081, 0.8582], ["Si", 0.0055, 0.9005, 0.6899], ["Si", 0.2702, 0.9647, 0.4951], ["O", 0.6847, 0.6515, 0.8214], ["O", 0.7562, 0.6808, 0.727], ["O", 0.481, 0.8988, 0.923], ["O", 0.0285, 0.3732, 0.6834], ["O", 0.0556, 0.4492, 0.8547], ["Si", 0.0345, 0.8907, 0.9214], ["O", 0.1134, 0.9247, 0.8841], ["O", 0.6573, 0.5017, 0.8784], ["Si", 0.5541, 0.3093, 0.7024], ["Si", 0.4688, 0.5769, 0.5663], ["Si", 0.8824, 0.2354, 0.5881], ["Si", 0.4722, 0.4497, 0.7542], ["Si", 0.7514, 0.5745, 0.8546], ["O", 0.1444, 0.9955, 0.4799], ["Si", 0.5286, 0.9849, 0.8161], ["Si", 0.6605, 0.7208, 0.6953], ["O", 0.7779, 0.5433, 0.5235], ["O", 0.6459, 0.0616, 0.6515], ["O", 0.4569, 0.482, 0.6018], ["O", 0.7343, 0.9374, 0.5419], ["Si", 0.1825, 0.6923, 0.9249], ["O", 0.2784, 0.5056, 0.8522], ["O", 0.1002, 0.3505, 0.6092], ["Si", 0.9994, 0.4008, 0.6375], ["Si", 0.3545, 0.4148, 0.8284], ["Si", 0.8544, 0.6388, 0.5461], ["O", 0.5388, 0.7054, 0.7171], ["O", 0.2074, 0.3252, 0.7221], ["O", 0.6346, 0.2164, 0.7248], ["Si", 0.8625, 0.9946, 0.752], ["O", 0.886, 0.3374, 0.6217], ["O", 0.4764, 0.2165, 0.6746], ["O", 0.289, 0.7786, 0.9186], ["O", 0.9012, 0.9464, 0.4861], ["O", 0.6607, 0.2094, 0.9816], ["O", 0.0163, 0.9392, 0.6435], ["O", 0.0798, 0.7742, 0.9432], ["O", 0.6022, 0.3216, 0.5183], ["Si", 0.6166, 0.0855, 0.7382], ["O", 0.8579, 0.8605, 0.7644], ["Si", 0.9206, 0.9768, 0.6105], ["O", 0.798, 0.6616, 0.5891], ["Si", 0.476, 0.2785, 0.8972], ["O", 0.8372, 0.3562, 0.995], ["Si", 0.796, 0.7954, 0.8929], ["O", 0.3559, 0.8561, 0.989], ["O", 0.2677, 0.8496, 0.5222], ["O", 0.9853, 0.448, 0.7809], ["O", 0.1367, 0.6479, 0.8826], ["O", 0.5614, 0.8518, 0.8058], ["O", 0.1792, 0.7141, 0.642], ["O", 0.3857, 0.6749, 0.6634], ["O", 0.5017, 0.9277, 0.5583], ["O", 0.9129, 0.5315, 0.4659], ["Si", 0.4092, 0.6643, 0.7108], ["O", 0.574, 0.0735, 0.7834], ["O", 0.2201, 0.2401, 0.4799], ["Si", 0.3041, 0.7747, 0.6455], ["Si", 0.0471, 0.566, 0.7689], ["Si", 0.1484, 0.5514, 0.8489], ["Si", 0.8598, 0.8949, 0.5283], ["O", 0.5647, 0.283, 0.5939], ["O", 0.5734, 0.1499, 0.4506], ["O", 0.1936, 0.1792, 0.964], ["O", 0.1721, 0.0248, 0.8169], ["O", 0.668, 0.653, 0.6536], ["Si", 0.6482, 0.4419, 0.9211], ["O", 0.0116, 0.5409, 0.6357], ["O", 0.5211, 0.7094, 0.9569], ["O", 0.688, 0.8543, 0.6881], ["O", 0.6796, 0.5571, 0.4536], ["O", 0.4557, 0.4698, 0.8013], ["Si", 0.1193, 0.0452, 0.8602], ["O", 0.4505, 0.3942, 0.4606], ["O", 0.1969, 0.2209, 0.557], ["O", 0.9059, 0.8682, 0.9057], ["O", 0.1183, 0.4251, 0.5339], ["Si", 0.6707, 0.0987, 0.8802], ["O", 0.5754, 0.3913, 0.6639], ["Si", 0.6329, 0.773, 0.8363], ["O", 0.8853, 0.1857, 0.9595], ["O", 0.5902, 0.42, 0.734], ["O", 0.2878, 0.0011, 0.9384], ["O", 0.5971, 0.1117, 0.5413], ["O", 0.9108, 0.1141, 0.6085], ["O", 0.4188, 0.321, 0.7419], ["O", 0.3852, 0.2046, 0.9228], ["Si", 0.468, 0.9161, 0.6041], ["O", 0.0296, 0.9888, 0.9547], ["O", 0.7642, 0.2365, 0.5653], ["O", 0.21, 0.495, 0.6645], ["O", 0.268, 0.3535, 0.7973], ["O", 0.7803, 0.3557, 0.4725], ["O", 0.5762, 0.6557, 0.5789], ["O", 0.3664, 0.6629, 0.5563], ["O", 0.5182, 0.0284, 0.71], ["O", 0.7002, 0.8142, 0.927], ["O", 0.3926, 0.0063, 0.8188], ["Si", 0.2854, 0.0322, 0.7901], ["Si", 0.1002, 0.3151, 0.5627], ["Si", 0.1441, 0.4309, 0.7009], ["O", 0.5822, 0.8639, 0.6239], ["O", 0.3108, 0.7359, 0.7338], ["Si", 0.7872, 0.4875, 0.4795], ["O", 0.3568, 0.9414, 0.4565], ["O", 0.5828, 0.935, 0.487], ["O", 0.1177, 0.8606, 0.7139], ["O", 0.9914, 0.0919, 0.8582], ["Si", 0.1129, 0.558, 0.5469], ["O", 0.8194, 0.6608, 0.8851], ["O", 0.7707, 0.1358, 0.8497], ["Si", 0.513, 0.0876, 0.6654], ["O", 0.1237, 0.5349, 0.7312], ["O", 0.3592, 0.8323, 0.6069], ["O", 0.4102, 0.3252, 0.8585], ["O", 0.5217, 0.3836, 0.9243], ["Si", 0.8937, 0.1457, 0.8298], ["O", 0.9764, 0.2612, 0.5541], ["O", 0.9242, 0.7898, 0.694], ["O", 0.3023, 0.8795, 0.677], ["O", 0.1745, 0.6441, 0.5167], ["O", 0.2881, 0.1525, 0.7671], ["O", 0.925, 0.2788, 0.8255], ["O", 0.8031, 0.9234, 0.626], ["Si", 0.773, 0.2686, 0.9627], ["O", 0.4839, 0.5035, 0.5258], ["Si", 0.2659, 0.1382, 0.926], ["O", 0.1824, 0.5639, 0.5881], ["Si", 0.8729, 0.7479, 0.7364], ["Si", 0.3566, 0.8789, 0.9417], ["O", 0.7399, 0.0298, 0.7357], ["O", 0.8397, 0.4861, 0.8364], ["O", 0.9572, 0.6634, 0.7593], ["O", 0.5848, 0.206, 0.8853], ["Si", 0.1462, 0.5812, 0.6335], ["O", 0.3596, 0.6913, 0.478], ["O", 0.7438, 0.3395, 0.9233], ["Si", 0.605, 0.9774, 0.5313], ["Si", 0.2957, 0.7135, 0.519], ["Si", 0.282, 0.2044, 0.5201], ["O", 0.388, 0.2907, 0.527], ["O", 0.7232, 0.0542, 0.9207], ["Si", 0.2903, 0.2837, 0.7566], ["Si", 0.2524, 0.8556, 0.7209], ["O", 0.2018, 0.5887, 0.9541], ["O", 0.5561, 0.7407, 0.8754], ["O", 0.3237, 0.0724, 0.519], ["O", 0.4381, 0.0307, 0.6301], ["O", 0.8974, 0.0776, 0.7882], ["Si", 0.5654, 0.7871, 0.9209], ["Si", 0.6805, 0.615, 0.6077], ["O", 0.7453, 0.8435, 0.8515], ["O", 0.6779, 0.4773, 0.6048], ["Si", 0.9502, 0.412, 0.8255]]}, "structure_after_r2scan": {"lattice_angstrom": [[11.782, 0.0, 0.0], [0.0, 11.782, 0.0], [0.0, 0.0, 33.727]], "sites_fractional": [["Ga", 0.003, 0.9739, 0.4509], ["In", 0.3011, 0.2831, 0.4313], ["Ga", 0.9824, 0.5047, 0.4225], ["In", 0.2977, 0.7751, 0.4296], ["Ga", 0.4986, 0.0073, 0.4461], ["In", 0.7182, 0.2168, 0.4389], ["Ga", 0.5353, 0.4869, 0.4289], ["In", 0.7251, 0.7238, 0.4361], ["As", 0.1208, 0.3769, 0.3945], ["As", 0.3918, 0.1247, 0.3899], ["As", 0.1136, 0.8643, 0.3968], ["As", 0.4075, 0.621, 0.3904], ["As", 0.6297, 0.3565, 0.3853], ["As", 0.8946, 0.1168, 0.4034], ["As", 0.6054, 0.8748, 0.3964], ["As", 0.881, 0.6458, 0.3862], ["Ga", 0.9967, 0.2437, 0.3522], ["In", 0.2437, 0.0013, 0.3518], ["Ga", 0.0096, 0.7595, 0.3462], ["In", 0.2531, 0.5046, 0.3495], ["Ga", 0.4973, 0.2474, 0.3461], ["In", 0.7553, 0.0008, 0.3541], ["Ga", 0.5071, 0.7527, 0.3471], ["In", 0.751, 0.5009, 0.347], ["As", 0.1151, 0.125, 0.3057], ["As", 0.385, 0.375, 0.3057], ["As", 0.1151, 0.625, 0.3057], ["As", 0.385, 0.875, 0.3057], ["As", 0.6151, 0.125, 0.3057], ["As", 0.885, 0.375, 0.3057], ["As", 0.6151, 0.625, 0.3057], ["As", 0.885, 0.875, 0.3057], ["Ga", 0.0, 0.0, 0.262], ["In", 0.25, 0.25, 0.262], ["Ga", 0.0, 0.5, 0.262], ["In", 0.25, 0.75, 0.262], ["Ga", 0.5, 0.0, 0.262], ["In", 0.75, 0.25, 0.262], ["Ga", 0.5, 0.5, 0.262], ["In", 0.75, 0.75, 0.262], ["As", 0.1151, 0.375, 0.2183], ["As", 0.385, 0.125, 0.2183], ["As", 0.1151, 0.875, 0.2183], ["As", 0.385, 0.625, 0.2183], ["As", 0.6151, 0.375, 0.2183], ["As", 0.885, 0.125, 0.2183], ["As", 0.6151, 0.875, 0.2183], ["As", 0.885, 0.625, 0.2183], ["Ga", 0.0, 0.25, 0.1747], ["In", 0.25, 0.0, 0.1747], ["Ga", 0.0, 0.75, 0.1747], ["In", 0.25, 0.5, 0.1747], ["Ga", 0.5, 0.25, 0.1747], ["In", 0.75, 0.0, 0.1747], ["Ga", 0.5, 0.75, 0.1747], ["In", 0.75, 0.5, 0.1747], ["As", 0.1151, 0.125, 0.131], ["As", 0.385, 0.375, 0.131], ["As", 0.1151, 0.625, 0.131], ["As", 0.385, 0.875, 0.131], ["As", 0.6151, 0.125, 0.131], ["As", 0.885, 0.375, 0.131], ["As", 0.6151, 0.625, 0.131], ["As", 0.885, 0.875, 0.131], ["Ga", 0.9922, 0.0077, 0.0896], ["In", 0.2508, 0.2506, 0.0856], ["Ga", 0.0007, 0.4977, 0.0869], ["In", 0.2482, 0.7514, 0.0876], ["Ga", 0.5085, 0.9919, 0.087], ["In", 0.7536, 0.246, 0.0885], ["Ga", 0.4919, 0.5058, 0.0911], ["In", 0.7391, 0.7614, 0.0847], ["As", 0.1026, 0.3652, 0.0393], ["As", 0.3933, 0.1223, 0.0437], ["As", 0.113, 0.8879, 0.046], ["As", 0.3831, 0.6233, 0.0444], ["As", 0.6176, 0.3939, 0.0513], ["As", 0.8569, 0.0931, 0.0453], ["As", 0.6251, 0.8971, 0.0377], ["As", 0.8892, 0.6305, 0.0441], ["Ga", 0.9482, 0.2427, 0.0083], ["In", 0.2381, 0.0144, 0.0017], ["Ga", 0.964, 0.7968, 0.0085], ["In", 0.2311, 0.5141, 0.0047], ["Ga", 0.543, 0.2381, 0.0146], ["In", 0.8334, 0.0006, 0.9557], ["Ga", 0.4813, 0.7754, 0.0071], ["In", 0.7491, 0.5112, 0.0037], ["O", 0.1758, 0.1316, 0.8864], ["O", 0.2568, 0.9393, 0.7551], ["Si", 0.4657, 0.3715, 0.509], ["O", 0.8407, 0.8539, 0.988], ["O", 0.6586, 0.5182, 0.9535], ["O", 0.9288, 0.9955, 0.7107], ["Si", 0.6106, 0.2287, 0.5577], ["O", 0.9649, 0.5993, 0.5527], ["Si", 0.6688, 0.9227, 0.6471], ["O", 0.1133, 0.5968, 0.8039], ["O", 0.3914, 0.5428, 0.7325], ["O", 0.9266, 0.9153, 0.5639], ["Si", 0.5374, 0.398, 0.6191], ["O", 0.823, 0.7488, 0.5212], ["O", 0.5701, 0.996, 0.8571], ["Si", 0.9864, 0.8888, 0.6873], ["Si", 0.2562, 0.96, 0.4949], ["O", 0.6561, 0.6329, 0.8196], ["O", 0.7392, 0.6759, 0.7281], ["O", 0.4791, 0.8905, 0.9226], ["O", 0.0158, 0.3611, 0.6825], ["O", 0.0347, 0.4448, 0.8532], ["Si", 0.0253, 0.8792, 0.9146], ["O", 0.105, 0.9167, 0.8774], ["O", 0.6371, 0.4806, 0.876], ["Si", 0.5281, 0.3009, 0.7043], ["Si", 0.45, 0.5706, 0.5663], ["Si", 0.8648, 0.2259, 0.5884], ["Si", 0.4673, 0.4503, 0.7549], ["Si", 0.7277, 0.5553, 0.8514], ["O", 0.1289, 0.9887, 0.4809], ["Si", 0.5065, 0.969, 0.8162], ["Si", 0.6456, 0.7203, 0.6963], ["O", 0.7642, 0.5325, 0.525], ["O", 0.6306, 0.0556, 0.6506], ["O", 0.4325, 0.4747, 0.601], ["O", 0.7192, 0.9401, 0.54], ["Si", 0.1771, 0.684, 0.9226], ["O", 0.2613, 0.4912, 0.8509], ["O", 0.0817, 0.3433, 0.6074], ["Si", 0.9834, 0.3909, 0.6371], ["Si", 0.3418, 0.4039, 0.8276], ["Si", 0.8336, 0.6323, 0.5477], ["O", 0.5229, 0.7158, 0.7181], ["O", 0.1958, 0.3143, 0.7203], ["O", 0.6084, 0.2071, 0.727], ["Si", 0.8479, 0.9874, 0.7498], ["O", 0.8694, 0.3267, 0.6223], ["O", 0.458, 0.2037, 0.6754], ["O", 0.291, 0.7619, 0.9174], ["O", 0.8856, 0.9297, 0.4837], ["O", 0.6565, 0.2013, 0.9813], ["O", 0.9999, 0.9244, 0.6408], ["O", 0.0802, 0.7724, 0.9395], ["O", 0.5854, 0.3151, 0.5211], ["Si", 0.5967, 0.0743, 0.7385], ["O", 0.8472, 0.8536, 0.7627], ["Si", 0.9053, 0.967, 0.6084], ["O", 0.7778, 0.65, 0.591], ["Si", 0.463, 0.2648, 0.8957], ["O", 0.8313, 0.3514, 0.9933], ["Si", 0.7859, 0.7761, 0.888], ["O", 0.3511, 0.8594, 0.9872], ["O", 0.2546, 0.8443, 0.5217], ["O", 0.9719, 0.4385, 0.7789], ["O", 0.1284, 0.6401, 0.8805], ["O", 0.5343, 0.8344, 0.8072], ["O", 0.164, 0.7039, 0.6424], ["O", 0.3703, 0.6699, 0.6653], ["O", 0.4887, 0.9149, 0.5588], ["O", 0.9014, 0.5229, 0.4667], ["Si", 0.3959, 0.6666, 0.7125], ["O", 0.5496, 0.0552, 0.7828], ["O", 0.2079, 0.2309, 0.4771], ["Si", 0.2875, 0.7668, 0.6463], ["Si", 0.0341, 0.5561, 0.7671], ["Si", 0.1332, 0.5418, 0.8473], ["Si", 0.8407, 0.8873, 0.5268], ["O", 0.5438, 0.276, 0.5966], ["O", 0.5684, 0.1444, 0.4511], ["O", 0.196, 0.1567, 0.9674], ["O", 0.1567, 0.0468, 0.8148], ["O", 0.6482, 0.6479, 0.6556], ["Si", 0.6339, 0.427, 0.9199], ["O", 0.9961, 0.531, 0.6359], ["O", 0.5215, 0.7081, 0.96], ["O", 0.6812, 0.8513, 0.6878], ["O", 0.6716, 0.5542, 0.4546], ["O", 0.4453, 0.4597, 0.802], ["Si", 0.1028, 0.0445, 0.8588], ["O", 0.4431, 0.3891, 0.4607], ["O", 0.1747, 0.2172, 0.5538], ["O", 0.9034, 0.8373, 0.8972], ["O", 0.0936, 0.4228, 0.5327], ["Si", 0.6571, 0.0892, 0.8758], ["O", 0.5319, 0.3895, 0.6665], ["Si", 0.6111, 0.7556, 0.836], ["O", 0.8775, 0.1782, 0.9592], ["O", 0.5831, 0.4133, 0.7354], ["O", 0.2787, 0.9854, 0.9329], ["O", 0.5714, 0.1056, 0.5433], ["O", 0.9011, 0.1045, 0.6072], ["O", 0.4071, 0.3248, 0.7379], ["O", 0.3734, 0.1871, 0.9199], ["Si", 0.4528, 0.9054, 0.6045], ["O", 0.0064, 0.9804, 0.9449], ["O", 0.7429, 0.2222, 0.5682], ["O", 0.1966, 0.4833, 0.6628], ["O", 0.2596, 0.3435, 0.7949], ["O", 0.7639, 0.3495, 0.4741], ["O", 0.5572, 0.6474, 0.5806], ["O", 0.3481, 0.656, 0.5559], ["O", 0.5045, 0.0138, 0.7087], ["O", 0.6983, 0.8049, 0.9242], ["O", 0.3705, 0.9923, 0.8194], ["Si", 0.2709, 0.0312, 0.7891], ["Si", 0.078, 0.3107, 0.5607], ["Si", 0.1313, 0.4199, 0.6994], ["O", 0.566, 0.855, 0.6255], ["O", 0.2933, 0.7345, 0.7347], ["Si", 0.7754, 0.4809, 0.4805], ["O", 0.3423, 0.9386, 0.4561], ["O", 0.5628, 0.931, 0.4873], ["O", 0.097, 0.8529, 0.7129], ["O", 0.9714, 0.0822, 0.8573], ["Si", 0.0929, 0.5554, 0.5464], ["O", 0.7981, 0.6397, 0.8815], ["O", 0.7522, 0.1213, 0.8427], ["Si", 0.4973, 0.0774, 0.665], ["O", 0.1109, 0.5246, 0.7294], ["O", 0.3443, 0.8215, 0.6075], ["O", 0.3953, 0.3145, 0.8579], ["O", 0.5089, 0.366, 0.9248], ["Si", 0.8796, 0.1357, 0.8266], ["O", 0.9533, 0.2571, 0.5531], ["O", 0.9081, 0.7763, 0.6922], ["O", 0.2823, 0.8738, 0.6769], ["O", 0.1561, 0.6404, 0.5162], ["O", 0.2978, 0.146, 0.7641], ["O", 0.9115, 0.2688, 0.8236], ["O", 0.7855, 0.9172, 0.6233], ["Si", 0.7672, 0.262, 0.9618], ["O", 0.4701, 0.4995, 0.5256], ["Si", 0.253, 0.1229, 0.9257], ["O", 0.1641, 0.5573, 0.5873], ["Si", 0.8591, 0.7392, 0.7356], ["Si", 0.352, 0.8691, 0.9385], ["O", 0.7229, 0.0255, 0.7375], ["O", 0.8172, 0.4708, 0.8317], ["O", 0.9445, 0.6544, 0.7579], ["O", 0.5735, 0.198, 0.8815], ["Si", 0.1305, 0.5717, 0.633], ["O", 0.3423, 0.6829, 0.4777], ["O", 0.734, 0.3294, 0.9222], ["Si", 0.5864, 0.973, 0.5315], ["Si", 0.2784, 0.7077, 0.5185], ["Si", 0.2652, 0.1996, 0.5186], ["O", 0.3687, 0.289, 0.5261], ["O", 0.7147, 0.0485, 0.9158], ["Si", 0.2828, 0.2767, 0.754], ["Si", 0.2312, 0.8512, 0.7208], ["O", 0.1917, 0.5805, 0.9524], ["O", 0.5446, 0.7248, 0.8774], ["O", 0.3085, 0.068, 0.519], ["O", 0.4224, 0.021, 0.6296], ["O", 0.8937, 0.0701, 0.7847], ["Si", 0.5625, 0.7782, 0.9218], ["Si", 0.6597, 0.6065, 0.6101], ["O", 0.7278, 0.8242, 0.8477], ["O", 0.6533, 0.4687, 0.6092], ["Si", 0.9329, 0.4026, 0.823]]}, "definitions": "The barrier for holes is the channel's valence edge less the insulator's, and that for electrons is the insulator's conduction edge less the channel's. By our own rule, the glass's valence edge passes over one filled level for every 20 anions, which in oxides usually puts it 0.2 to 0.7 eV under the highest, and with nitrogen can put it further. Its conduction edge passes over up to as many empty levels that are spread over fewer than ten atoms.", "run_times": ["r²SCAN and HSE06 on the channel's crystal in our DFT code (8 atoms): 279 s on 16 vCPUs (AMD EPYC).", "melt, quench and vibrations of the glass with PET-MAD, 6 runs (117 atoms): 2,438 to 2,602 s each on 4 vCPUs (AMD EPYC).", "r²SCAN relaxation of the glass in our DFT code, 6 runs (117 atoms): 114 to 294 s each on 16 vCPUs (AMD EPYC, Intel Xeon).", "levels of the glass in our DFT code, once with HSE06 and twice with dielectric-dependent PBE0, 6 runs (117 atoms): 205 to 374 s each on 16 vCPUs (AMD EPYC, Intel Xeon).", "melt and quench of the insulator on the channel with PET-MAD, 10 runs (259 atoms): 742 to 1,656 s each on 16 vCPUs (AMD EPYC, Intel Xeon).", "r²SCAN relaxation of the stack in our DFT code, 10 runs (259 atoms): 201 to 949 s each on 16 vCPUs (AMD EPYC)."]}